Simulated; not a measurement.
{"formula": "AcBiAs2", "space_group": "Pm", "property": "refractive index and optical absorption", "method": {"name": "r²SCAN+rVV10 by independent particles, moved to HSE06's gap, without excitons, local fields, phonons or spin–orbit coupling", "program": "dft", "known_error": "In our test on PbTe, whose gap spin–orbit coupling nearly closes, this method falsely made it a solar cell of 28% efficiency."}, "notes": ["If p, d or f levels of Bi form a band edge, spin–orbit coupling mixes them, which can shrink the spread between polarisations.", "Coordinates of k are in the reciprocal axes of the conventional cell.", "The remaining notes are on the crystal's structure and ground state.", "Without spin–orbit coupling, the gap in r²SCAN+rVV10 of a compound of Pb, Bi or Po can be far wider than the real one, as it is in PbTe and Bi₂Te₃.", "With spin–orbit coupling a gap in r²SCAN+rVV10 is usually too narrow, so it needn't be nearer the real one than the gap without."], "caution": "Some of these results are doubtful; see the notes after them.", "structure": {"cell": {"a": 4.55, "b": 4.374, "c": 6.358, "beta": 94.63}, "sites": [["Ac", "1a", 0, 0, 0], ["Bi", "1b", 0.3857, 0.5, 0.562], ["As", "1a", 0.9804, 0, 0.5071], ["As", "1b", 0.4897, 0.5, 0.0023]], "relaxed_in": "r²SCAN+rVV10", "starting_structure": "a calculated one from the Alexandria database"}, "values": {"refractive_index_at_long_wavelengths": 4.58, "electronic_permittivity": 21.0, "refractive_index_at_589_nm": 4.65, "refractive_index_at_589_nm_by_polarisation": {"along b": 3.73, "at 14° from a": 4.33, "at 19° from c": 5.82}, "birefringence_at_long_wavelengths": 1.591, "birefringence_at_589_nm": 2.092, "abbe_number": null, "onset_of_direct_absorption_at_1_per_μm_eV": 0.62, "onset_above_band_gap_eV": 0.29, "onset_of_direct_absorption_at_10_per_μm_eV": 0.82, "direct_absorption_at_589_nm_per_μm": 48, "efficiency_of_an_ideal_solar_cell_0.5_μm_thick_by_direct_absorption_percent": 5.6}, "ground_state": {"method": "r²SCAN+rVV10", "program": "dft", "energy_above_hull_meV_per_atom": 54, "magnetic_order": "none"}, "notes_on_the_results": {"notes": ["Spin–orbit coupling takes much of HSE06's gap, so this spectrum, which lacks it, may be far from the real one.", "Every transition is moved up by 0.07 eV, which makes the least direct gap 0.62 eV, as in HSE06. The band gap in HSE06 is 0.33 eV, and without phonons nothing is absorbed between the two.", "The transition across r²SCAN+rVV10's least direct gap, at a point near k = (0.52, 0.04, −0.32), is allowed: its Kane energy 2|p|²/m is 4.09 eV, as a mean over polarisations.", "Some polarisation reaches 1 per μm at 0.62 eV, and at 1.34 eV all of them do, a spread of 0.72 eV. The first polarisation lies along b and the last along c, 90° apart.", "Up to 8 eV, the mean ε₂, smoothed by 0.1 eV, has peaks of 21 at 2.2 eV and 12 at 5.1 eV.", "Light of 589 nm lies above the direct gap, so the index there is the real part of a complex one, which we haven't tested and which can change fast with the wavelength. The mean index doesn't rise from 656 nm to 486, where it is 4.45 and 3.51, so it has no Abbe number.", "Sunlight (AM1.5G) offers 68.4 mA/cm² above the band gap of 0.33 eV, of which a film 500 nm thick on a mirror, with no reflection at its front, absorbs 61.4 by direct transitions. With only the radiative loss of a perfect absorber with that gap, a film's efficiency would be 5.6%.", "Spin–orbit coupling, which is left out, leaves little or no band gap, and may move the onsets too. A solar cell's efficiency could be far from this one.", "The onsets share the error of HSE06's gap. In our tests on 27 semiconductors to which it gave under 1 eV, HSE06 missed the measured gap by 0.2 eV on average."]}, "run_times": {"this_property": ["HSE06 single point with band energies, 4 runs (4 atoms, 108 k-points): from 48 s to 64 s (both of those: bands at 15 k-points) on 16 vCPUs (Intel Xeon), summing to 3.5 min.", "r²SCAN+rVV10 single point with independent-particle optics, 2 runs (4 atoms, 280 k-points): 70 s (1 k-point for the optics, 20 empty bands) and 30 min (35 empty bands, k·p interpolation between the k-points) on 4 vCPUs (Intel Xeon).", "Together these used 3.0 vCPU-hours."]}}